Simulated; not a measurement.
{"fragment": "Si3H8", "formula": "Si3H8", "covered_by": "CH2CHCH2*, 6 in the cell, or 5.2 a nm²", "face": "NiSi₂(111)", "about": "Part of a network of reactions for the thermal atomic layer deposition of NiSi2 on itself. The slab was cut from the crystal at rev-vdW-DF2's lattice (a = 5.437 Å), and is 10.9 Å thick, with its lowest 50% of atoms held and Si outermost. In rev-vdW-DF2 it had the lowest surface energy of 18 endings of 9 low-index faces that aren't polar, each in its smallest cell, at chemical potentials midway between those of the film's equilibria with its two neighbouring solids. In rev-vdW-DF2's tests of this slab with Cl, CO and an adatom, a finer k-mesh than the energies' moved an energy of adsorption by up to 0.02 eV (2.5%), a wider cell (where the site was the same) by 0.009 eV (1.1%), and more held layers by 0.01 eV (1.2%), where the percentages are of those energies' mean size.", "method": "Plane-wave PAW DFT in our DFT code. rev-vdW-DF2 made the structures and vibrations, from starts that learned potentials proposed, and r²SCAN+rVV10, optB88-vdW and RPBE are single points on those structures. optB88-vdW is close kin to rev-vdW-DF2, so their agreement shows little. RPBE has no dispersion, so it binds large fragments too weakly, to the slab and to each other. A star marks what is adsorbed. Energies are electronic, with no zero-point energy unless they say so. PET-MAD ran with D3 dispersion. The slab is Ni36Si72, with its lowest 54 atoms held, in a cell of 1.15 nm² by 32.5 Å, with a dipole correction. Its k-mesh is 2×2 shifted for structures and 3×3 shifted for energies, which are extrapolated from a Gaussian smearing of 0.2 eV. Each energy had a search for lower electronic states. rev-vdW-DF2's also tested for a magnet, and the other methods have spin only where it found one. In a bond or a structure the slab's atoms are marked (s) and the layer's (l), and z is from the slab's highest atom under the layer alone. Atoms count as bonded within 1.22 times the sum of their covalent radii plus 0.1 Å, and hollows of different stacking aren't told apart. Wavenumbers are with the slab held still, so by the reduced mass the stretch of a bond to one of its atoms is too low, by up to about half where that atom is much the lighter. The layer is held still too, so the stretch of a heavy atom's bond to one of its light atoms can be several times too low. The layer's copies are spectators, and whatever the equation names is added to them. Every structure has that same count, which stay whole on the slab but are arranged anew, and its energy is taken against the layer alone, as its own search arranged it, which needn't be the lowest way. What is added can squeeze the spectators into the rest of a small cell, which can cost more than on a wide face at this coverage. Only a metal atom that is added, bare or in a complex, may bond to spectators, and not if one of its ligands is their like. Any other bond to one counts as another species, and so as another step. Whether such a layer would form, or last at a process's temperature, isn't tested here.", "the_layer_alone_in_rev-vdW-DF2": {"copies_by_their_bonds": {"C to 1 Si": 4, "C to 1 Si (×3)": 2}, "it_rebuilds_the_face": "It moves atoms of the slab by up to about 0.9 Å."}, "known_errors": ["Against 9 binding energies of H, O and small molecules on Ru, Rh and Ir, derived from measurements, the mean absolute error was 0.33 eV (29% of the mean size) in rev-vdW-DF2, 0.49 (43%) in r²SCAN+rVV10, 0.33 (29%) in optB88-vdW and 0.29 (25%) in RPBE. In rev-vdW-DF2, all of them were too strong. RPBE's error is mostly that of NH₃ and two alkanes, which it binds too weakly or not at all. In rev-vdW-DF2, 7 differences between them of over 0.2 eV (0.61 on average) were 25% off, and 100% had the right sign. So rev-vdW-DF2 missed our pass mark (0.2 eV and 25%, with differences under 50% off and 85% right in sign). Trends between faces are barely tested. No measured case had a halogen, a precursor or a large ligand, or was on Mo or a compound.", "That check is of clean faces. Among spectators only two values were checked, water's binding among O on Ru and CO's barrier to burning among O on Rh (with 0.44 of a layer, against the measured 0.5), and the mean absolute error was 0.18 eV (20% of the mean size) in rev-vdW-DF2, 0.33 (37%) in r²SCAN+rVV10, 0.18 (21%) in optB88-vdW and 0.27 (30%) in RPBE. These are too few for a pass.", "A lower arrangement may exist. A fragment that is no step's reactant has seldom had such a start.", "Of 161 random states and tops on covered faces, a search twice as long from another seed found one lower by over 0.1 eV for 29 (18%), by 1.12 eV at most, and only a higher one for 25. It found one for 1 of the 2 that had none.", "In 14 random cases with no spin in the narrower cells, VASP's r²SCAN+rVV10 gave the saddles' heights over their two ends within 0.008 eV of this program's on average (1.0% of their mean size), and 0.04 eV at worst."], "search": "The learned potential PET-MAD relaxed 112 starts, and then 64 changes to the lowest. The starts brought the free molecule down onto the layer or into a hole in it, or took its poses from the clean face, so a lower form may lie behind a barrier. Some were set aside, as two spectators came within bonding distance (4 starts); it bonded to a spectator (4 starts); one of the slab's atoms left its site (2 starts); a spectator rose out of contact with the slab (1 start). Another learned potential relaxed the lowest again. DFT relaxed 6 of the proposed structures.", "reaction": "Si3H8(g) → Si3H8*", "its_energy_eV": {"covered": {"rev-vdW-DF2": -0.51, "r²SCAN+rVV10": -0.5, "optB88-vdW": -0.7, "RPBE": 0.28, "range": "0.98 eV, 197% of their mean size (0.20 eV without RPBE)", "signs": "differ, but only by RPBE's"}, "clean": {"rev-vdW-DF2": -0.53, "r²SCAN+rVV10": -0.51, "optB88-vdW": -0.64, "RPBE": 0.29}}, "rise_from_the_clean_face_eV": {"rev-vdW-DF2": 0.02, "r²SCAN+rVV10": 0.02, "optB88-vdW": -0.06, "RPBE": -0.01, "range": "0.08 eV, of values near zero (0.08 eV without RPBE)", "signs": "too near zero to tell"}, "in_rev-vdW-DF2": {"bonded": "it lies clear of the slab", "bonded_on_the_clean_face": "no bond to the slab", "bonds_to_the_slab_Å": "none, and the nearest contact is 4.13 Å", "own_bonds_Å": {"Si1–H2": 1.49, "Si1–H3": 1.49, "Si1–H4": 1.5, "Si1–Si5": 2.35, "Si5–H6": 1.5, "Si5–H7": 1.5, "Si5–Si8": 2.35, "Si8–H9": 1.5, "Si8–H10": 1.49, "Si8–H11": 1.5}, "bader_charge_e": 0.01, "bader_charges_e": {"Si1": 1.95, "Si5": 1.27, "Si8": 1.93}, "work_function_eV": {"the_layer_alone": 3.99, "with_it": 4.02}, "wavenumbers_cm-1": "27 31 41 55 67 94 103 120 150 329 376 404 417 445 545 570 676 677 836 852 896 907 913 916 919 2124 2136 2141 2144 2147 2151 2157 2160", "to_the_nearest_spectators_Å": ["H7–H(l) 2.42", "H2–H(l) 2.55", "H3–H(l) 2.91"], "structure_Å": "Si1 0.00 0.00 5.27; H2 -0.16 -1.48 5.40; H3 -0.82 0.47 4.11; H4 -0.53 0.65 6.50; Si5 2.25 0.60 4.99; H6 3.06 0.07 6.13; H7 2.79 0.00 3.73; Si8 2.45 2.94 4.93; H9 1.42 3.53 4.02; H10 2.21 3.49 6.30; H11 3.80 3.38 4.47; H(l) 3.96 -0.58 1.69; H(l) 1.01 -3.01 3.74; H(l) -3.46 1.54 3.54"}, "notes_on_the_results": {"doubts": ["Si3H8*, with the layer, moves an atom of the slab by about 0.92 Å, so it doesn't simply lie on the face as that was cut."]}, "run_times": ["a search for a fragment's layers with the learned potential PET-MAD (196 atoms): 9,263 s on 16 vCPUs (AMD EPYC).", "anneals by molecular dynamics, and relaxations with a learned potential, and not DFT (156 atoms): 119 s on one shared H100.", "relaxations with a learned potential, and not DFT, 2 runs (156 to 167 atoms): 1 to 2 s each on one shared H100.", "rev-vdW-DF2 relaxation of a slab in our DFT code, 10 runs (156 to 167 atoms): 159 to 584 s each on 16 vCPUs (AMD EPYC, Intel Xeon).", "rev-vdW-DF2 single point on a slab in our DFT code, with a search for lower electronic states, 4 runs (156 to 167 atoms): 42 to 1,522 s each on 16 vCPUs (AMD EPYC, Intel Xeon).", "a search for a fragment's poses with the learned potential PET-MAD (119 atoms): 942 s on 16 vCPUs (AMD EPYC).", "a search for a fragment's poses among spectators with the learned potential PET-MAD (167 atoms): 1,986 s on 16 vCPUs (AMD EPYC).", "r²SCAN+rVV10 single point on a slab in our DFT code, with a search for lower electronic states, 2 runs (156 to 167 atoms): 247 to 789 s each on 16 vCPUs (AMD EPYC, Intel Xeon).", "optB88-vdW single point on a slab in our DFT code, with a search for lower electronic states, 2 runs (156 to 167 atoms): 112 to 198 s each on 16 vCPUs (Intel Xeon).", "RPBE single point on a slab in our DFT code, with a search for lower electronic states, 2 runs (156 to 167 atoms): 71 to 156 s each on 16 vCPUs (AMD EPYC, Intel Xeon).", "rev-vdW-DF2 force constants of an adsorbate by finite differences in our DFT code, 2 runs (167 atoms): 520 to 1,013 s each on 16 vCPUs (AMD EPYC, Intel Xeon)."]}